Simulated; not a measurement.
{"formula": "La2GeTe", "space_group": "Pmmn", "property": "electric field gradients and quadrupole couplings", "method": {"name": "r²SCAN+rVV10", "program": "dft", "known_error": "In our tests on 74 crystals, 83 quadrupole couplings of various elements lay typically 10% from the measured ones, and within 25% four times in five, though small ones can be far off."}, "notes": ["The gradients are for atoms at rest. Vzz is the tensor's principal value of largest size. A coupling is the size of eQVzz/h, for the isotope's tabulated quadrupole moment Q (Stone, IAEA, INDC(NDS)-0833, 2021). A site's number counts its element's sites in the structure's order.", "Spin–orbit coupling is left out, which can move the gradients at and beside Te. In our tests it moved some heavy elements' by next to nothing, and Bi's in Bi₂Se₃ by over half."], "caution": "Some of these results are doubtful; see the notes after them.", "values": {"sites": {"La1": {"Vzz_1e21_V_per_m2": -3.47, "asymmetry": 0.07, "Vzz_axis": "along b (towards a neighbouring Ge)", "isotope": "139La", "quadrupole_coupling_size_MHz": 17.3, "highest_NQR_line_MHz": 3.7}, "La2": {"Vzz_1e21_V_per_m2": 2.79, "asymmetry": 0.32, "Vzz_axis": "along b (towards a neighbouring Te)", "isotope": "139La", "quadrupole_coupling_size_MHz": 13.9, "highest_NQR_line_MHz": 2.95}, "Ge": {"Vzz_1e21_V_per_m2": 3.38, "asymmetry": 0.42, "isotope": "73Ge", "quadrupole_coupling_size_MHz": 16.0, "highest_NQR_line_MHz": 2.63}, "Te": {"Vzz_1e21_V_per_m2": -3.86, "asymmetry": 0.18}}}, "structure": {"origin_choice": 2, "cell": {"a": 4.473, "b": 6.375, "c": 9.131}, "sites": [["La", "2a", 0.25, 0.25, 0.109], ["La", "2a", 0.25, 0.25, 0.6498], ["Ge", "2b", 0.25, 0.75, 0.1265], ["Te", "2b", 0.25, 0.75, 0.6201]], "relaxed_in": "r²SCAN+rVV10", "starting_structure": "a calculated one from the Alexandria database"}, "ground_state": {"method": "r²SCAN+rVV10", "program": "dft", "energy_above_hull_meV_per_atom": 18, "magnetic_order": "none"}, "notes_on_the_results": {"notes": ["At Ge and Te, a coarser mesh of k-points may change the gradient by up to a quarter, or by 0.04 × 10²¹ V/m² where it is small.", "The remaining notes are on the crystal's structure and ground state.", "The crystal lies 18 meV per atom above another structure of this formula, one from Alexandria in space group R-3m.", "The ground state's bands, in r²SCAN+rVV10, touch or overlap only slightly, and that functional can close a real gap."]}, "run_times": {"this_property": ["r²SCAN+rVV10 single point with electric field gradients, 2 runs (8 atoms): 11 s (700 k-points) and 28 s (1,540 k-points) on 16 vCPUs."]}}